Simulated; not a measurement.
{"formula": "SrThBr6", "space_group": "Pmma", "property": "point defect", "of": {"defect": "Br vacancy", "site": ["Br", "2f", 0.25, 0.5, 0.0487]}, "method": {"name": "DD-RSH-CAM supercell at one k-point, with the atoms held where r²SCAN+rVV10 left them after a search in PBEsol, and corrected for its size", "program": "VASP 6.6.1, with our DFT code for the band gap and the permittivities, and pydefect 0.10.1 for the correction", "known_error": "Seven anion vacancies' levels were 0.2 eV from measured ones on average."}, "notes": ["The remaining notes are on the crystal's structure and ground state.", "The gap of a halide in r²SCAN+rVV10 is typically 25 to 35% too narrow, by our tests.", "With spin–orbit coupling a gap in r²SCAN+rVV10 is usually too narrow, so it needn't be nearer the real one than the gap without."], "caution": "Some of these results are doubtful; see the notes after them.", "values": {"host_band_gap_eV": 4.83, "stable_charges": [1, 0], "further_charges_may_be_stable": true, "transition_levels": [{"charges": "+1/0", "above_valence_band_eV": 4.32, "below_conduction_band_eV": 0.52}]}, "structure": {"cell": {"a": 9.215, "b": 4.387, "c": 11.785}, "sites": [["Sr", "2e", 0.25, 0, 0.2379], ["Th", "2f", 0.25, 0.5, 0.7657], ["Br", "2e", 0.25, 0, 0.592], ["Br", "2f", 0.25, 0.5, 0.0487], ["Br", "4i", 0.0672, 0, 0.8638], ["Br", "4j", 0.0491, 0.5, 0.3483]], "relaxed_in": "r²SCAN+rVV10", "starting_structure": "a calculated one from the Materials Project"}, "ground_state": {"method": "r²SCAN+rVV10", "program": "our DFT code", "energy_above_hull_meV_per_atom": 32, "magnetic_order": "none"}, "notes_on_the_results": {"notes": ["Charges from +1 to −1 were calculated, in a supercell of 48 atoms whose images lie 10.2 Å apart. There, at one mean-value k-point, away from Γ, VASP relaxed seven defect structures with PBEsol, and then, with r²SCAN+rVV10, the best at each charge that the defect held. A relaxation stops, often at its first step in the second functional, once it is predicted to gain under 4 meV more in the first or 8 meV in the second, and that gain is counted. One that runs out of steps may have up to 50 meV left. The size correction (after Kumagai and Oba) uses a static permittivity of 6.8 to 12.5 by axis. Of three sites it is on the one that is lowest at a charge of +1, by 0.38 and 0.68 eV in PBEsol. Its other charges were started only there, and on another site its levels may differ. Of the four sites that Br has, only three were calculated.", "VASP then ran DD-RSH-CAM on three of the defect's structures and on the perfect cell, with the atoms held. Those are the states that were stable in r²SCAN or might become so, and the hybrid hasn't tested any other charge. The valence-band top is the perfect cell's highest level, moved by r²SCAN's step from its k-point to the true top, and the gap of 4.8 eV is DD-RSH-CAM's by our DFT code. These values leave out spin–orbit coupling, which narrows the ground state's gap by 0.17 eV. DD-RSH-CAM's share of exact exchange falls from 100% at short range to 24% at long range, which is the inverse of the crystal's electronic permittivity, and is half way between at 0.4 Å. Where a band edge is made of f levels, DD-RSH-CAM's gap can be far too wide. In our tests of CeO₂ and ThO₂, whose f shells are empty, it is 5.0 and 7.3 eV, where HSE06 gives 3.6 and 6.1.", "As the Fermi level rises through the gap, the defect's charge goes from +1 to 0. (+1/0) lies 4.32 eV above the valence-band top and 0.52 eV below the conduction-band bottom. No negative state was found to be stable in the gap (but no starting structure put a second electron into the first one's distortion).", "Counting from the valence-band top, the study from r²SCAN+rVV10's energies, in HSE06's gap of 3.8 eV, has (+1/0) at 3.13 eV. That puts (+1/0) 0.69 eV below HSE06's conduction-band bottom. That study's energy at a charge of 0 isn't plain r²SCAN's, whose self-interaction tends to spread a carrier. The trapped electron's energy is taken from its orbital, as calculated in the same structure without that carrier.", "At a charge of +1, its 2 nearest Sr (at first 3.13 Å away) move about 0.3 Å outwards, its nearest Th (at first 3.34 Å away) moves about 0.5 Å outwards, and its 8 nearest Br (at first 3.52 to 3.80 Å away) move about 0.1 Å inwards. At a charge of 0, with one unpaired electron and 91% of the atoms' spin on two Th, its 2 nearest Sr (at first 3.13 Å away) move about 0.35 Å outwards, its nearest Th (at first 3.34 Å away) moves about 0.45 Å outwards, and its 8 nearest Br (at first 3.52 to 3.80 Å away) move about 0.1 Å inwards.", "At a charge of 0, DD-RSH-CAM leaves a force of 0.8 eV/Å, net of any in the perfect cell, on an atom, so that state might gain up to some tenths of an eV by relaxing. With self-interaction taken out, the study in r²SCAN traps an electron 0.69 eV from the conduction-band bottom, at a charge of 0. Methods can differ by half an eV or more on such a carrier, even on one structure.", "Much of the conduction-band bottom lies on Th, whose 5f levels r²SCAN+rVV10 misplaces, so the defect's levels are less sure than usual."]}, "run_times": {"this_property": ["Our DFT code, r²SCAN DFPT permittivity and Born charges with their ground state (16 atoms, 36 k-points, further k-points of its own for the field's response): 12 s on 16 vCPUs (AMD EPYC).", "Our DFT code, RPA@r²SCAN dielectric matrix at one q-point with its ground state (16 atoms, 2 k-points, 1,987 empty bands, 150 eV screening cutoff): 98 s on 16 vCPUs (Intel Xeon).", "Our DFT code, DD-RSH-CAM single point (16 atoms, 30 k-points): 1.9 min on 32 vCPUs (Intel Xeon).", "Our DFT code, DD-RSH-CAM's screened stand-in single point with band energies (16 atoms, 30 k-points, bands at 1 k-point): 2.9 min on 32 vCPUs (Intel Xeon).", "Our DFT code, r²SCAN single point, 2 runs (16 atoms): 13 s (24 k-points) and 20 s (84 k-points) on 4 vCPUs (AMD EPYC).", "Our DFT code, r²SCAN single point with band energies (16 atoms, 24 k-points, bands at 55 k-points): 13 s on 16 vCPUs (AMD EPYC).", "Our DFT code, r²SCAN single point with band energies (16 atoms, 24 k-points, bands at 14 k-points): 16 s on 4 vCPUs (AMD EPYC).", "Our DFT code, HSE06 single point with band energies (16 atoms, 30 k-points, bands at 1 k-point): 41 s on 32 vCPUs (AMD EPYC).", "Our DFT code, r²SCAN single point with band energies (16 atoms, 48 k-points, bands at 4 k-points): 24 s on 4 vCPUs (Intel Xeon).", "Our DFT code, r²SCAN DFPT Γ-point phonons, permittivity and Born charges with their ground state (16 atoms, 36 k-points, further k-points of its own for the field's response): 66 s on 16 vCPUs (Intel Xeon).", "pydefect, finite-size charge corrections, 10 runs: 2 to 3 s each on 4 vCPUs, summing to 24 s.", "Its runs, timed or not, include those on the perfect crystal, and the semilocal search for the defect's structures."]}}